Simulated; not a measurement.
{"formula": "MnTaS4", "space_group": "C2/m", "property": "Bader charges", "method": {"name": "r²SCAN+rVV10, with Bader's analysis of the density", "program": "our DFT code", "known_error": "In our tests on over 100 crystals, our DFT code's and VASP's mean charges of an element differed by 0.01 e in the median, and by about 0.3 e at most, in perchlorates, where our DFT code's match a calculation with all the electrons."}, "notes": ["A Bader charge is not an oxidation state: in a salt it's usually smaller, and in an alloy it also counts how the atoms share the space.", "Our own script averages the atoms' charges, and gives any maximum of the density on a bond between two like atoms of a non-metal or metalloid to those atoms.", "Electrons between the atoms, as in an electride, count as an atom's unless the density has a maximum there.", "The values leave out spin–orbit coupling.", "The remaining notes are on the crystal's structure and ground state.", "Without a U, r²SCAN+rVV10 can turn an insulating sulfide or selenide with moments into a metal, as r²SCAN did GaV₄S₈ in our tests, though most such metals had no gap in HSE06 either.", "r²SCAN+rVV10 can give a metal moments that are too large, or that the real one lacks, and can choose the wrong order."], "structure": {"cell": {"a": 12.972, "b": 3.45, "c": 5.933, "beta": 117.68}, "sites": [["Mn", "2a", 0, 0, 0], ["Ta", "2d", 0, 0.5, 0.5], ["S", "4i", 0.1234, 0, 0.4504], ["S", "4i", 0.3787, 0, 0.045]], "relaxed_in": "r²SCAN+rVV10", "starting_structure": "a calculated one from the Alexandria database"}, "values": {"mean_charges_e": {"Mn": 1.33, "Ta": 2.16, "S": -0.87}, "mean_basin_volumes_Å3": {"Mn": 9.5, "Ta": 11.8, "S": 24.1}}, "ground_state": {"method": "r²SCAN+rVV10", "program": "our DFT code", "energy_above_hull_meV_per_atom": 26, "magnetic_order": "ferromagnetic"}, "run_times": {"this_property": ["Our DFT code, r²SCAN+rVV10 single point with Bader charges (6 atoms, 960 k-points, spin-polarised): 29 s on 16 vCPUs (AMD EPYC)."]}}